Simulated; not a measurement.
{"formula": "MnO2", "space_group": "P4_2/m", "property": "electric field gradients and quadrupole couplings", "method": {"name": "r²SCAN+U (U = 1.7 eV on Mn)", "program": "dft", "known_error": "In our tests on 74 crystals, none a known magnet or with a U, 83 quadrupole couplings lay typically 10% from the measured ones, but small ones can be far off, and in four salts with nearly degenerate d orbitals Fe's Mössbauer splittings were mostly 1.6 to 3 times too large."}, "notes": ["The gradients are for atoms at rest. Vzz is the tensor's principal value of largest size. A coupling is the size of eQVzz/h, for the isotope's tabulated quadrupole moment Q (Stone, IAEA, INDC(NDS)-0833, 2021). A site's number counts its element's sites in the structure's order.", "The gradients are those of the magnetic state, whose order, uneven filling of the orbitals or slight distortion can give a site a gradient or an asymmetry that the structure's symmetry forbids. Where it makes a site's atoms differ, the largest is given. An NQR line leaves out the hyperfine field of that order, which would split it.", "The remaining notes are on the crystal's structure and ground state.", "In our tests on oxides, the gap in r²SCAN with a U missed measured ones by 0.5 eV on average, and was about as often too wide as too narrow.", "r²SCAN+U can choose the wrong magnetic order, or give one to a crystal that really has none."], "caution": "The crystal's structure or ground state is in some doubt; see the notes after the results.", "values": {"sites": {"Mn1": {"Vzz_1e21_V_per_m2": 2.08, "asymmetry": 0.05, "Vzz_axis": "at right angles to c", "isotope": "55Mn", "quadrupole_coupling_size_MHz": 16.6, "highest_NQR_line_MHz": 4.98}, "Mn2": {"Vzz_1e21_V_per_m2": 1.11, "asymmetry": 0.19, "Vzz_axis": "at right angles to c", "isotope": "55Mn", "quadrupole_coupling_size_MHz": 8.85, "highest_NQR_line_MHz": 2.64}, "O1": {"Vzz_1e21_V_per_m2": -10.0, "asymmetry": 0.3, "isotope": "17O", "quadrupole_coupling_size_MHz": 6.19, "highest_NQR_line_MHz": 1.83}, "O2": {"Vzz_1e21_V_per_m2": -3.87, "asymmetry": 0.15, "isotope": "17O", "quadrupole_coupling_size_MHz": 2.4, "highest_NQR_line_MHz": 0.716}, "O3": {"Vzz_1e21_V_per_m2": -3.76, "asymmetry": 0.33, "isotope": "17O", "quadrupole_coupling_size_MHz": 2.33, "highest_NQR_line_MHz": 0.684}}}, "structure": {"cell": {"a": 9.344, "c": 2.864}, "sites": [["Mn", "2c", 0, 0.5, 0], ["Mn", "4j", 0.2341, 0.0175, 0], ["O", "4j", 0.0842, 0.1525, 0], ["O", "4j", 0.1121, 0.6703, 0], ["O", "4j", 0.4049, 0.9051, 0]], "relaxed_in": "r²SCAN+U (U = 1.7 eV on Mn)", "starting_structure": "a calculated one from the Materials Project"}, "ground_state": {"method": "r²SCAN+U", "program": "dft", "energy_above_hull_meV_per_atom": 27, "magnetic_order": "antiferromagnetic"}, "notes_on_the_results": {"notes": ["By Löwdin's projections, Mn1's d orbitals hold 4.97 electrons, and dxy + dx²−y² − (dxz + dyz)/2 − dz² is −0.03, with z along the axis of Vzz; Mn2's d orbitals hold 4.96 electrons, and dxy + dx²−y² − (dxz + dyz)/2 − dz² is −0.01, with z along the axis of Vzz. These counts move charge from anions to cations, so they compare only between sites with like neighbours, and to about 0.03 electron. A positive imbalance makes Vzz more positive, but uneven p orbitals, which aren't counted, often outweigh it.", "The remaining notes are on the crystal's structure and ground state.", "The crystal lies 27 meV per atom above another structure of this formula, a measured one (COD 1514234) in space group P4_2/mnm."]}, "run_times": {"this_property": ["r²SCAN+U single point with electric field gradients (18 atoms, 144 k-points, spin-polarised): 25 s on 16 vCPUs (AMD EPYC).", "r²SCAN+U single point (18 atoms, 144 k-points, spin-polarised): 33 s on 16 vCPUs (AMD EPYC).", "Together these used 15 vCPU-minutes."]}}